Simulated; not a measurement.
{"formula": "Al2S3", "space_group": "I4_1/amd", "property": "point defect", "of": {"defect": "Cl on S's site", "site": ["S", "16h", 0, 0.013, 0.078]}, "method": {"name": "r²SCAN supercell at one k-point, searched from several starting structures in PBEsol, corrected for its size, and set against HSE06's band edges", "program": "VASP 6.6.1, with our DFT code for the band edges and the permittivity, and pydefect 0.10.1 for the correction"}, "notes": ["The remaining notes are on the crystal's structure and ground state.", "The gap in r²SCAN is typically 20 to 30% too narrow, by our tests."], "caution": "Some of these results are doubtful; see the notes after them.", "structure": {"origin_choice": 2, "cell": {"a": 7.049, "c": 29.966}, "sites": [["Al", "8c", 0, 0, 0], ["Al", "8e", 0, 0.25, 0.2047], ["Al", "16h", 0, 0.0204, 0.6683], ["S", "16h", 0, 0.0072, 0.7496], ["S", "16h", 0, 0.013, 0.078], ["S", "16h", 0, 0.0192, 0.4131]], "relaxed_in": "r²SCAN", "starting_structure": "a calculated one from the Materials Project"}, "values": {"host_band_gap_eV": 2.59, "stable_charges": [1, 0], "transition_levels": [{"charges": "+1/0", "above_valence_band_eV": 2.54, "below_conduction_band_eV": 0.05, "kind": "shallow donor"}], "formation_energy_with_fermi_level_at_valence_band_top_eV": {"+1": -1.65, "0": 0.89, "-1": 3.87}, "formation_energy_with_fermi_level_in_mid_gap_eV": -0.36, "growth_for_these_energies": {"favours_the_defect": "most", "chemical_potentials_from_elements_at_0_K_eV": {"Cl": -2.4, "S": -2.07}, "in_equilibrium_with": ["elemental Al", "solid AlSCl from OQMD"]}}, "ground_state": {"method": "r²SCAN", "program": "our DFT code", "energy_above_hull_meV_per_atom": 0, "magnetic_order": "none"}, "notes_on_the_results": {"notes": ["Charges from +1 to −1 were calculated, in a supercell of 80 atoms whose images lie 10.0 Å apart. There, at one mean-value k-point, away from Γ, VASP relaxed eleven defect structures with PBEsol, and then, with r²SCAN, the best at each charge that the defect held. A relaxation stops, often at its first step in the second functional, once it is predicted to gain under 4 meV more in the first or 8 meV in the second, and that gain is counted. One that runs out of steps may have up to 50 meV left. The size correction (after Kumagai and Oba) uses a static permittivity of 10.2 to 10.7 by axis. Of three sites it is on the one that is lowest at a charge of +1, by 0.57 and 0.61 eV in PBEsol. Its other charges were started only there, and on another site its levels may differ.", "Aligned by the mean electrostatic potential, HSE06's valence-band top lies 0.46 eV below r²SCAN's, and its conduction-band bottom 0.05 eV above r²SCAN's, whose gap is 2.07 eV with the supercell's settings. Unless it is said below, a deep level stays put while those edges move, so its depth changes by that edge's shift.", "The level (+1/0) is shallow: no deeper state of its electron was found by a search that began in PBEsol, and a hydrogen-like model with a calculated band mass of 0.39 free-electron masses binds it by roughly 0.048 eV. No negative state was found to be stable in the gap (though the crossing (+1/−1) lies only 0.18 eV inside the conduction band).", "At a charge of +1, it has 3 Al at 2.49 Å, where S had 3 Al at 2.33 Å.", "At a charge of −1 it or the atoms near it can rearrange, but the best such structure that was found misses being stable by 0.40 eV where it comes nearest: it has 3 Al at 2.44 to 2.70 Å, where S had 3 Al at 2.33 Å, and one Al atom has moved 1.5 Å away from the defect's site.", "At a charge of −1 the extra electrons spread widely from each of the search's usual starting structures that settled in PBEsol, whose conduction band lies too low. So three distorted starting structures were relaxed again at a k-point where that band lies 0.58 eV higher. The lowest structure that kept those electrons localised was relaxed in r²SCAN at the usual k-point, and kept them there too.", "Cl₂ is taken as no richer than at 1000 K and 1 bar, and all else is at 0 K. With the Fermi level less than 1.65 eV above the valence-band top its energy is below zero, so it would form until it had pushed the Fermi level back.", "Only the nearest neighbours are listed, so longer bonds may be left out. HSE06 often makes so wide a gap too narrow, by a few tenths of an eV or, in the widest, by over 2 eV, so levels may lie further from one edge or both than is given, and one just inside the true gap may be missed. The edges' error also passes into the formation energies of charged states, and of those with a shallow or localised carrier."], "on_the_method": {"known_error": "Twenty donors' levels were 0.15 eV from measured ones on average, but the seven deeper than 0.1 eV were 0.4 off and the worst 1.4; formation energies were 0.5 eV off for Schottky and Frenkel pairs, nearly all in halides, and a like calculation of neutral oxygen vacancies was 0.8 eV off."}}, "run_times": {"this_property": ["Our DFT code, r²SCAN single point (40 atoms, 25 k-points): 17 s on 4 vCPUs (AMD EPYC).", "Our DFT code, HSE06 single point with band energies (40 atoms, 25 k-points, bands at 1 k-point): 2.5 min on 32 vCPUs (AMD EPYC).", "Our DFT code, r²SCAN single point with band energies (40 atoms, 25 k-points, bands at 4 k-points): 9 s on 16 vCPUs (AMD EPYC).", "Our DFT code, r²SCAN DFPT Γ-point phonons, permittivity and Born charges with their ground state (40 atoms, 25 k-points, further k-points of its own for the field's response): 2.0 min on 16 vCPUs (AMD EPYC).", "pydefect, finite-size charge corrections, 12 runs: 2 to 3 s each on 4 vCPUs, summing to 25 s.", "Its runs, timed or not, include those on the perfect crystal, and any on an element, but not those behind its hull of competing phases."]}}